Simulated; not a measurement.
{"formula": "Cu3NbS4", "space_group": "P-43m", "property": "surface energy and band edges", "of": {"face": "(2 1 1)", "terminations": ["NbS2 (out of CuNbS2), with Cu2S2 at 1.08 Å beneath it as cut", "Cu (out of CuNbS2), with Cu2S2 at 1.13 Å beneath it as cut"]}, "method": {"name": "r²SCAN on a slab", "program": "dft"}, "notes": ["The cut shares one plane's atoms unevenly between the two sides, and a face that ends in a whole plane can have very different values.", "The cut breaks 6.8 Cu–S (2.35 Å), 5.4 Cu–Nb (2.74 Å) and 1.4 Nb–S (2.31 Å) bonds per nm², for the two new faces together.", "The Cu–Nb pairs were taken for bonds by their distances alone. Here those atoms are at most weakly bonded to each other, so those pairs are better read as contacts.", "The slab's two sides differ, so its energy and stress are their means, and any pair of numbers is in the order of the terminations.", "The slab is bare and stoichiometric. A learned potential (PET-OMat) chose its cut.", "The remaining notes are on the crystal's structure and ground state.", "r²SCAN puts Cu's and Ag's filled d levels too high, so such a compound's gap is typically 0.6 to 1.1 eV too narrow, and can close."], "caution": "Some of these results are doubtful; see the notes after them.", "values": {"mean_surface_energy_J_per_m2": null, "ionisation_energy_eV": null, "electron_affinity_eV": null}, "structure": {"cell": {"a": 5.485}, "sites": [["Cu", "3c", 0, 0.5, 0.5], ["Nb", "1b", 0.5, 0.5, 0.5], ["S", "4e", 0.2568, 0.2568, 0.2568]], "relaxed_in": "r²SCAN", "starting_structure": "a measured one from the Crystallography Open Database", "slab": {"atoms": 64, "thickness_A": 17.9, "surface_cell": {"a": 7.76, "b": 9.5, "gamma": 90.0}}}, "ground_state": {"method": "r²SCAN", "program": "dft", "energy_above_hull_meV_per_atom": 0, "magnetic_order": "none"}, "notes_on_the_results": {"notes": ["As cut, the slab has an electric field inside, from a polar cut or from charge that passes between its sides, and it wasn't relaxed. Another termination of this face needn't have one. Such a field tilts a slab's levels, and makes its energy depend on its thickness. So its figures are unreliable, and none is given as a value."], "on_the_method": {"known_error": "None applies, since it gives no value."}}, "run_times": {"this_property": ["The learned potential PET-OMat, first guess at the structure, which DFT may not use (8 atoms): 7 s on 4 vCPUs (AMD EPYC).", "The learned potential PET-OMat, screening and relaxations of candidate slabs, 4 runs (at most 128 atoms): from 42 s (1 face) to 3.9 min (8 faces) on 16 vCPUs (AMD EPYC), summing to 6.7 min.", "r²SCAN relaxation in a fixed cell, 4 runs (9 k-points, cell with vacuum): from 21 s (24 atoms, 4 steps) to 33 s (48 atoms, 5 steps) on 16 vCPUs (AMD EPYC), summing to 1.9 min.", "r²SCAN single point, 11 runs: from 8 s (8 atoms, 72 k-points) to 2.5 min (8 atoms, 1,218 k-points) on 4 vCPUs (AMD EPYC), summing to 7.5 min.", "r²SCAN single point, 6 runs (cell with vacuum): from 22 s (64 atoms, 9 k-points) to 2.8 min (64 atoms, 42 k-points) on 16 vCPUs (AMD EPYC), summing to 5.8 min.", "r²SCAN single point with band energies, 2 runs (cell with vacuum): 55 s (64 atoms, 9 k-points, bands at 10 k-points) and 68 s (40 atoms, 12 k-points, bands at 29 k-points) on 16 vCPUs (AMD EPYC).", "r²SCAN single point with band energies (8 atoms, 54 k-points, bands at 1 k-point): 7 s on 4 vCPUs (AMD EPYC).", "HSE06 single point with band energies (8 atoms, 54 k-points, bands at 5 k-points): 16 s on 16 vCPUs (AMD EPYC).", "HSE06 single point, 2 runs (cell with vacuum): 5.4 min (24 atoms, 6 k-points) and 22 min (48 atoms, 4 k-points) on 16 vCPUs (AMD EPYC).", "Together these used 12 vCPU-hours.", "These runs were for 5 cuts of its faces together."]}}